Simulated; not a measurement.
{"formula": "Gd2YN3", "space_group": "P-3m1", "property": "Mössbauer parameters", "of": {"nucleus": "155Gd"}, "method": {"name": "r²SCAN", "program": "dft", "known_error": "In our tests its isomer shifts missed 17 measured ones by 0.02 mm/s on average, of a range of 0.7."}, "notes": ["The parameters are for atoms at rest. Velocities are for the γ ray of 86.5 keV. The coupling is eQVzz, for the ground level's tabulated quadrupole moment Q of +1270 mb (Stone, IAEA, INDC(NDS)-0833, 2021).", "The isomer shift is against a source in SmPd₃, from the density at the nucleus by a straight line that is fitted to the measured shifts of 17 sites. Thirteen of those sites are in closely related silicides, and none is in an oxide. In our tests on three metals, Vzz was 0.4 to 1.6 times the measured one.", "Spin–orbit coupling is left out, which can move the gradients at and beside Gd. In our tests it moved some heavy elements' by next to nothing, and Bi's in Bi₂Se₃ by over half.", "The gradients are those of the magnetic state, whose order, uneven filling of the orbitals or slight distortion can give a site a gradient or an asymmetry that the structure's symmetry forbids.", "The remaining notes are on the crystal's structure and ground state.", "r²SCAN can choose the wrong magnetic order in a metal."], "caution": "The crystal's structure or ground state is in some doubt; see the notes after the results.", "structure": {"cell": {"a": 3.499, "c": 8.574}, "sites": [["Gd", "2d", "1/3", "2/3", 0.3319], ["Y", "1a", 0, 0, 0], ["N", "1b", 0, 0, 0.5], ["N", "2d", "1/3", "2/3", 0.8361]], "relaxed_in": "r²SCAN", "starting_structure": "a calculated one from the Open Quantum Materials Database"}, "values": {"sites": {"Gd": {"isomer_shift_mm_per_s": 0.42, "quadrupole_coupling_mm_per_s": -0.32, "Vzz_1e21_V_per_m2": -0.73, "asymmetry": 0, "Vzz_axis": "along c"}}}, "ground_state": {"method": "r²SCAN", "program": "dft", "energy_above_hull_meV_per_atom": 3, "magnetic_order": "ferromagnetic", "kind_of_order_is_decided_in_this_method": false}, "notes_on_the_results": {"notes": ["No hyperfine field is given, since in our tests at Eu and Gd its contact part was 3 to 8 times the whole measured field.", "The remaining notes are on the crystal's structure and ground state.", "The magnetic order is undecided, since the lowest states are too close to rank with confidence.", "The gap depends on the order: in r²SCAN and on the same k-points, another state, with opposed spins and no net moment, has a gap of 0.27 eV.", "The ground state's bands, in r²SCAN, touch or overlap only slightly, and that functional can close a real gap."]}, "run_times": {"this_property": ["r²SCAN single point with electric field gradients, 2 runs (6 atoms, spin-polarised): 21 s (1,944 k-points) and 27 s (4,608 k-points) on 16 vCPUs (AMD EPYC)."]}}